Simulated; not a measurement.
{"formula": "Mn2Rh5GeB2", "space_group": "P4/mbm", "property": "electric field gradients and quadrupole couplings", "method": {"name": "r²SCAN", "program": "dft", "known_error": "In our tests on 74 crystals, none a known magnet or with a U, 83 quadrupole couplings lay typically 10% from the measured ones, but small ones can be far off, and in four salts with nearly degenerate d orbitals Fe's Mössbauer splittings were mostly 1.6 to 3 times too large."}, "notes": ["The gradients are for atoms at rest. Vzz is the tensor's principal value of largest size. A coupling is the size of eQVzz/h, for the isotope's tabulated quadrupole moment Q (Stone, IAEA, INDC(NDS)-0833, 2021). A site's number counts its element's sites in the structure's order.", "The gradients are those of the magnetic state, whose order, uneven filling of the orbitals or slight distortion can give a site a gradient or an asymmetry that the structure's symmetry forbids. Where it makes a site's atoms differ, the largest is given. An NQR line leaves out the hyperfine field of that order, which would split it.", "The remaining notes are on the crystal's structure and ground state.", "r²SCAN can give a metal moments that are too large, or that the real one lacks, and can choose the wrong order."], "caution": "Some of these results are doubtful; see the notes after them.", "values": {"sites": {"Mn": {"Vzz_1e21_V_per_m2": -1.98, "asymmetry": 0.68, "isotope": "55Mn", "quadrupole_coupling_size_MHz": 15.8, "highest_NQR_line_MHz": 4.4}, "Rh1": {"Vzz_1e21_V_per_m2": -1.83, "asymmetry": 0.98}, "Rh2": {"Vzz_1e21_V_per_m2": -2.42, "asymmetry": 0.29}, "Ge": {"Vzz_1e21_V_per_m2": 9.31, "asymmetry": 0.0, "isotope": "73Ge", "quadrupole_coupling_size_MHz": 44.1, "highest_NQR_line_MHz": 7.35}, "B": {"Vzz_1e21_V_per_m2": 0.22, "asymmetry": 0.52, "Vzz_axis": "at right angles to c", "isotope": "11B", "quadrupole_coupling_size_MHz": 0.215, "highest_NQR_line_MHz": 0.112}}}, "structure": {"cell": {"a": 9.297, "c": 2.892}, "sites": [["Mn", "4g", 0.1753, 0.6753, 0], ["Rh", "2c", 0, 0.5, 0.5], ["Rh", "8j", 0.072, 0.2127, 0.5], ["Ge", "2a", 0, 0, 0], ["B", "4g", 0.3746, 0.8746, 0]], "relaxed_in": "r²SCAN", "starting_structure": "a calculated one from the Alexandria database"}, "ground_state": {"method": "r²SCAN", "program": "dft", "energy_above_hull_meV_per_atom": 0, "magnetic_order": "antiferromagnetic"}, "notes_on_the_results": {"notes": ["By Löwdin's projections, B's p orbital along the axis of Vzz holds 0.88 electrons, and the two across it 0.86 each on average. These counts move charge from anions to cations, so they compare only between sites with like neighbours, and to about 0.03 electron. In our tests an imbalance of under 0.2 electron followed the gradient poorly.", "At Mn, Rh1, Rh2 and Ge, a coarser mesh of k-points may change the gradient by up to a quarter, or by 0.04 × 10²¹ V/m² where it is small.", "Where the asymmetry is near 1, Vzz's sign and axis say little."]}, "run_times": {"this_property": ["r²SCAN single point with electric field gradients, 2 runs (40 atoms, spin-polarised): 79 s (175 k-points) and 1.8 min (192 k-points) on 16 vCPUs (AMD EPYC).", "r²SCAN single point (40 atoms, 180 k-points, spin-polarised): 2.1 min on 16 vCPUs (AMD EPYC).", "Together these used 83 vCPU-minutes."]}}